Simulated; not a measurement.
{"reaction": "Ir(EtCp)(CO)2 + NH3 → Ir(NH2)(CO)2 + EtCpH", "what": "Exchange of EtCp in dicarbonyl(ethylcyclopentadienyl)iridium with NH3, in the gas", "ligands": {"EtCp": "ethylcyclopentadienyl", "CO": "carbonyl", "NH2": "amido"}, "about": "Each species is calculated as one uncharged molecule in vacuum, in its lowest form found, whatever its form in a real solid, liquid or vapour. Molecules are chosen to fill series, and some have never been made.", "series": ["Exchange of X in Ir(CO)2X with NH3, in the gas"], "method": {"program": "The DFT code, in Gaussian basis sets, with all electrons and scalar relativity (X2C).", "structures": "Shapes, conformers and spins were searched with the learned potential OrbMol-v2. The lowest few of each spin were then relaxed in PBE0-D3(BJ), which also gave the harmonic vibrations. That used x2c-TZVPPall on C and H, and the energies' basis on other atoms.", "energies": "Single points on those structures, each with a search for lower electronic states, in x2c-TZVPPall (quadruple zeta from K on) with added diffuse functions, and with no counterpoise correction. Open shells are unrestricted, and so is a singlet where that lowers it. Each species has the spin that is lowest in ωB97M-V, which is the main method. ωB97M(2) is a double hybrid. Its second-order term can fail badly for a partly filled d shell, above all in the first row.", "CCSD(T)": "On restricted Hartree–Fock orbitals, in x2c-TZVPPall, plus MP2's change on going to x2c-QZVPPall with added diffuse functions. Hf to Hg instead have cc-pwCVTZ-PP and cc-pwCVQZ-PP, with core potentials. The valence is correlated, with any shells just under it, and the rest is frozen. It isn't extrapolated to a complete basis.", "thermal_terms": "An ideal gas at 1 bar, of rigid rotors with PBE0-D3(BJ)'s unscaled harmonic vibrations. The entropy of modes under about 100 cm⁻¹ is damped by Grimme's formula. Only one conformer counts, so entropies and free energies of floppy molecules are rough. All the methods share these terms, and the spin–orbit shift.", "charges_and_bond_orders": "Intrinsic charges and spin populations come from the DFT code's own form of intrinsic atomic orbitals, and bond orders are Wiberg–Mayer indices in similar orbitals.", "spin_orbit_coupling": "Its shift is that of self-consistent two-component PBE0, in a triple-zeta basis with spin–orbit core potentials on heavy atoms. A light degenerate radical has its first-order lowering instead, and a free F, Cl or Br atom has its hydride's shift plus that lowering (an atom's from the DFT code's built-in PBE atom)."}, "check_against_measurements": "This reaction counts as unchecked, as the check had too few cases like it. On 30 measured exchange enthalpies (nearly all the mean, per ligand, of replacing all of a centre's halides, methyls or hydrides with HF or water), ωB97M-V is off by a mean of 5 kJ/mol (11%), and passes the marks that were set beforehand.", "check_of_the_search": "Of 139 random reactions that were searched again, with 2.5 times the effort and other random starts, 0 of 263 species and 2 of 32 saddles came out over 4 kJ/mol lower. The largest fall in a barrier was 41 kJ/mol (13%). The reaction enthalpies moved by a mean of 0.1 kJ/mol (0.04%). That leaves out 1 whose repeat hadn't ended.", "products_less_reactants": {"enthalpy_at_298_K_kJ_per_mol": {"ωB97M-V": 167.1, "PBE0-D3(BJ)": 155.7, "r²SCAN-D4": 140.4, "ωB97M(2)": 182.0, "CCSD(T)": 158.7}, "agreement": "The 5 values agree on its sign. They span 42 kJ/mol, or 25% of ωB97M-V's.", "its_parts_kJ_per_mol": {"ωB97M-V electronic energy": 170.1, "spin–orbit shift": 0.1, "PBE0-D3(BJ) zero-point energy": 0.5, "heating to 298 K": -3.5}, "PBE0-D3(BJ)_entropy_at_298_K_J_per_mol_K": 30, "ωB97M-V_Gibbs_energy_at_1_bar_kJ_per_mol": {"298 K": 158, "500 K": 151, "700 K": 143}, "D3(BJ)_dispersion's_part_of_PBE0's_value_kJ_per_mol": 12.9}, "barrier": {"path": "One step, in the reactant's spin, in which one molecule of the co-reactant binds to the centre, and passes a hydrogen to the leaving ligand's donor atom. No other mechanism was searched, and one may be faster. Any complex of the two reactants isn't calculated here. Where a Lewis acid meets a base such as NH3 or H2O, the barrier from their complex can be higher by 100 kJ/mol or more.", "search": "It's the lowest found in 24 tries with the learned potential OrbMol-v2, refined in PBE0-D3(BJ). It was followed downhill to both sides in PBE0-D3(BJ) too.", "check_against_measurements": "This kind of step is unchecked, as the check had no such case. A check on 9 measured activation energies (of β-hydride elimination from alkyls of B, Al and Ga, and of the decay of SiH4, Si2H6 and GeH4) missed its marks, as only 5 gave a saddle in PBE0. With ωB97M-V added for such saddles, 9 of the same cases give one, and ωB97M-V is off by a mean of 10 kJ/mol (6.3%), and most on Si2H6, whose saddle lies under its products. Its changes between like molecules are 83% off, and too few are clear for a verdict.", "notes": ["In enthalpy the saddle lies below the separate products, so parting those takes more than this barrier."], "from_the_separate_reactants_to_the_saddle_without_tunnelling": {"enthalpy_at_298_K_kJ_per_mol": {"ωB97M-V": 127.9, "PBE0-D3(BJ)": 106.4, "r²SCAN-D4": 89.9, "ωB97M(2)": 128.7, "CCSD(T)": 118.7}, "agreement": "The 5 values agree on its sign. They span 39 kJ/mol, or 30% of ωB97M-V's.", "its_parts_kJ_per_mol": {"ωB97M-V electronic energy": 135.4, "spin–orbit shift": -0.3, "PBE0-D3(BJ) zero-point energy": -2.6, "heating to 298 K": -4.6}, "PBE0-D3(BJ)_entropy_at_298_K_J_per_mol_K": -157, "ωB97M-V_Gibbs_energy_at_1_bar_kJ_per_mol": {"298 K": 175, "500 K": 208, "700 K": 241}, "D3(BJ)_dispersion's_part_of_PBE0's_value_kJ_per_mol": -10.0}, "saddle_in_PBE0-D3(BJ)": {"imaginary_wavenumber_cm⁻¹": 566, "breaking": [{"bond": "N–H", "length_Å": 1.531, "order": 0.28}, {"bond": "Ir–C", "length_Å": 3.18, "order": 0.0}], "forming": [{"bond": "C–H", "length_Å": 1.223, "order": 0.58}, {"bond": "Ir–N", "length_Å": 2.062, "order": 0.48}], "moving_hydrogen's_intrinsic_charge_e": 0.24, "centre's_intrinsic_charge_e": 0.5, "atoms_Å": "Ir 0.000 0.000 0.000; C -0.567 -0.323 3.112; C 0.390 -1.426 3.223; C 1.413 -1.511 4.302; C 2.367 -2.685 4.184; C 0.266 -2.225 2.128; C -0.853 -1.767 1.333; C -1.380 -0.626 1.936; H -1.038 0.099 3.996; H 0.899 -1.543 5.269; H 1.979 -0.572 4.312; H 3.079 -2.692 5.011; H 2.936 -2.637 3.254; H 1.829 -3.634 4.198; H 0.889 -3.069 1.873; H -1.366 -2.385 0.611; H -2.332 -0.171 1.702; C 0.937 0.958 -1.250; O 1.526 1.547 -2.033; C -0.695 -1.096 -1.319; O -1.132 -1.743 -2.156; N 0.718 1.287 1.442; H 0.177 0.536 2.661; H 0.135 2.115 1.508; H 1.665 1.622 1.298"}}, "rates": {"method": "Transition-state theory for this one path, with no tunnelling or recrossing, for a free precursor molecule in 100 Pa of the co-reactant. It's capped where the step or its reverse would outrun the collisions of hard spheres 5 Å across. Where the two bind by over about 90 kJ/mol, most of the precursor can be held as their complex, and reacts more slowly than this. It's the forward rate alone, in the high-pressure limit, so a small molecule at a reactor's pressure can be far slower, and a surface far faster. The rates aren't checked against measurements, and an error of 10 kJ/mol changes one 8-fold at 300 °C. The methods share their entropies, whose error can be tenfold too, and isn't in the spread.", "200 °C": {"log10_of_the_rate_per_s": {"ωB97M-V": -12.5, "PBE0-D3(BJ)": -10.1, "r²SCAN-D4": -8.3, "ωB97M(2)": -12.5, "CCSD(T)": -11.4}, "spread_across_methods_in_powers_of_ten": 4.3, "in_ωB97M-V": {"set_by": "the saddle", "ΔH_kJ_per_mol": 128, "log10_of_the_prefactor_of_exp(−ΔH/RT)_per_s": 1.7}}, "300 °C": {"log10_of_the_rate_per_s": {"ωB97M-V": -10.0, "PBE0-D3(BJ)": -8.0, "r²SCAN-D4": -6.5, "ωB97M(2)": -10.0, "CCSD(T)": -9.1}, "spread_across_methods_in_powers_of_ten": 3.5, "in_ωB97M-V": {"set_by": "the saddle", "ΔH_kJ_per_mol": 128, "log10_of_the_prefactor_of_exp(−ΔH/RT)_per_s": 1.8}}, "400 °C": {"log10_of_the_rate_per_s": {"ωB97M-V": -8.2, "PBE0-D3(BJ)": -6.5, "r²SCAN-D4": -5.2, "ωB97M(2)": -8.2, "CCSD(T)": -7.5}, "spread_across_methods_in_powers_of_ten": 3.0, "in_ωB97M-V": {"set_by": "the saddle", "ΔH_kJ_per_mol": 129, "log10_of_the_prefactor_of_exp(−ΔH/RT)_per_s": 1.8}}}, "species": [{"species": "Ir(EtCp)(CO)2", "name": "dicarbonyl(ethylcyclopentadienyl)iridium", "formula": "C9H9IrO2", "spin": "singlet", "spins_tried": ["singlet", "triplet"], "starts_relaxed": {"by the learned potential": 38, "by DFT, until clearly higher": 6}, "in_PBE0-D3(BJ)": {"bonds_to_the_centre": [{"ligand": "EtCp", "count": 1, "binds": "by 5 of its 5 possible donor atoms", "distances_Å": {"Ir–C": [2.237, 2.238, 2.275, 2.284, 2.295]}, "sum_of_those_bonds'_orders": 1.05, "ligand's_intrinsic_charge_e": -0.35}, {"ligand": "CO", "count": 2, "distances_Å": {"Ir–C": 1.843}, "bond_order": 1.13, "relaxed_force_constant_N_per_m": 441, "ligand's_intrinsic_charge_e": -0.13}], "angles_degrees": {"C–Ir–C": [88], "C–Ir–EtCp": [136]}, "centre's_charge_e": {"intrinsic": 0.62, "Bader": 0.54}, "dipole_moment_D": 4.15, "highest_filled_level_eV": -5.92, "orbital_gap_eV": 5.21, "zero_point_energy_kJ_per_mol": 415.8, "entropy_at_298_K_J_per_mol_K": 467, "strongest_harmonic_infrared_bands_[cm⁻¹,km/mol]": [[580, 33], [625, 25], [2069, 960], [2132, 951], [3133, 46]], "atoms_Å": "Ir 0.000 0.000 0.000; C 0.164 -2.276 0.105; C -1.117 -1.919 0.584; C -2.443 -2.361 0.059; C -2.494 -2.545 -1.447; C -0.909 -1.082 1.735; C 0.483 -0.974 1.998; C 1.148 -1.668 0.952; H 0.371 -2.886 -0.759; H -3.199 -1.636 0.371; H -2.706 -3.303 0.555; H -3.491 -2.854 -1.764; H -1.791 -3.311 -1.781; H -2.239 -1.614 -1.956; H -1.698 -0.651 2.332; H 0.944 -0.437 2.809; H 2.216 -1.764 0.839; C 1.194 0.785 -1.164; O 1.942 1.266 -1.888; C -1.155 1.389 -0.353; O -1.884 2.250 -0.562"}}, {"species": "NH3", "name": "ammonia", "formula": "H3N", "smiles": "N", "spin": "singlet"}, {"species": "Ir(NH2)(CO)2", "name": "amidodicarbonyliridium", "formula": "C2H2IrNO2", "spin": "singlet", "spins_tried": ["singlet", "triplet"], "starts_relaxed": {"by the learned potential": 30, "by DFT, until clearly higher": 12}, "in_PBE0-D3(BJ)": {"bonds_to_the_centre": [{"ligand": "NH2", "count": 1, "distances_Å": {"Ir–N": 1.896}, "bond_order": 0.81, "relaxed_force_constant_N_per_m": 430, "ligand's_intrinsic_charge_e": -0.35}, {"ligand": "CO", "count": 2, "distances_Å": {"Ir–C": 1.829}, "bond_order": 1.16, "relaxed_force_constant_N_per_m": 404, "ligand's_intrinsic_charge_e": -0.06}], "angles_degrees": {"C–Ir–C": [84], "C–Ir–N": [138]}, "centre's_charge_e": {"intrinsic": 0.47, "Bader": 0.66}, "dipole_moment_D": 2.55, "highest_filled_level_eV": -7.12, "orbital_gap_eV": 5.21, "zero_point_energy_kJ_per_mol": 114.7, "entropy_at_298_K_J_per_mol_K": 351, "strongest_harmonic_infrared_bands_[cm⁻¹,km/mol]": [[658, 82], [715, 78], [2090, 1157], [2158, 581], [3554, 42]], "atoms_Å": "Ir 0.000 0.000 0.000; N -1.667 0.369 0.824; H -2.567 0.290 0.371; H -1.784 0.672 1.781; C 1.274 0.904 -0.951; O 2.026 1.534 -1.539; C 1.114 -1.432 -0.229; O 1.758 -2.372 -0.331"}}, {"species": "EtCpH", "name": "1-ethylcyclopentadiene", "formula": "C7H10", "smiles": "CCC1=CC=CC1", "spin": "singlet"}], "run_times": ["search over shapes, conformers and spins, with the learned potential OrbMol-v2, 4 runs (4 to 21 atoms): 11 to 235 s each on 4 vCPUs (AMD EPYC).", "PBE0-D3(BJ) relaxations and vibrations, in the DFT code (21 atoms): 932 s on 16 vCPUs (AMD EPYC).", "single points in four functionals, with PBE0's charges and bond orders, in the DFT code, 2 runs (21 to 25 atoms): 142 to 179 s each on 16 vCPUs (AMD EPYC).", "PBE0-D3(BJ) relaxations and vibrations, in the DFT code, 2 runs (4 to 8 atoms): 7 to 2,965 s each on 4 vCPUs (AMD EPYC).", "single points in four functionals, with PBE0's charges and bond orders, in the DFT code, 2 runs (4 to 8 atoms): 15 to 130 s each on 4 vCPUs (AMD EPYC).", "PBE0-D3(BJ) relaxations and vibrations, in the DFT code (17 atoms): 26 s on 8 vCPUs (AMD EPYC).", "single points in four functionals, with PBE0's charges and bond orders, in the DFT code (17 atoms): 40 s on 8 vCPUs (AMD EPYC).", "PBE0 single points without and with spin–orbit coupling, in the DFT code, 2 runs (21 to 25 atoms): 19 to 25 s each on 8 vCPUs (AMD EPYC).", "CCSD(T) in a triple-zeta basis, and MP2 in a quadruple-zeta one, in the DFT code, 2 runs (21 to 25 atoms): 36 to 59 s each on one H200.", "PBE0 single points without and with spin–orbit coupling, in the DFT code, 3 runs (4 to 17 atoms): 3 to 9 s each on 4 vCPUs (AMD EPYC).", "CCSD(T) in a triple-zeta basis, and MP2 in a quadruple-zeta one, in the DFT code (4 atoms): 3 s on 4 vCPUs (AMD EPYC).", "CCSD(T) in a triple-zeta basis, and MP2 in a quadruple-zeta one, in the DFT code, 2 runs (8 to 17 atoms): 55 to 94 s each on 16 vCPUs (AMD EPYC).", "search for the saddle point, with the learned potential OrbMol-v2 (25 atoms): 783 s on 4 vCPUs (AMD EPYC).", "PBE0-D3(BJ) saddle search and vibrations, in the DFT code (25 atoms): 857 s on 16 vCPUs (AMD EPYC)."]}